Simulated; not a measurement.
{"formula": "SnO2", "space_group": "P4_2/mnm", "property": "point defect", "of": {"defect": "Hf on Sn's site"}, "method": {"name": "r²SCAN supercell at one k-point, searched from several starting structures in PBEsol, relaxed in VASP, given its energies by single points in our DFT code, corrected for its size, and set against HSE06's band edges", "program": "VASP 6.6.1 for the supercells' structures, with our DFT code for their energies, our DFT code for the band edges and the permittivity, and pydefect 0.10.1 for the correction", "known_error": "This sort of defect wasn't checked systematically, but donors' levels deeper than 0.1 eV were 0.4 eV from measured ones on average, and anion vacancies' 0.6 eV; formation energies were 0.5 eV off for Schottky and Frenkel pairs, nearly all in halides, and a like calculation of neutral oxygen vacancies was 0.8 eV off. All those tests but the oxygen vacancies' had VASP's energies for the supercells, and not our DFT code's. The cells weren't relaxed again in our DFT code, which would usually change the energies only slightly."}, "notes": ["Charges from +2 to −2 were calculated, in a supercell of 72 atoms whose images lie 9.5 Å apart. There, at one mean-value k-point, away from Γ, VASP relaxed 15 defect structures with PBEsol, and then, with r²SCAN, the best at each charge that the defect held. A relaxation stops, often at its first step in the second functional, once it is predicted to gain under 4 meV more in the first or 8 meV in the second, and that gain is counted. One that runs out of steps may have up to 50 meV left. The size correction (after Kumagai and Oba) uses a static permittivity of 9.6 to 11.9 by axis.", "Where Hf has a partly filled d or f shell, its levels are less sure, since r²SCAN misplaces such a shell.", "O₂ is taken as no richer than at 1000 K and 1 bar, and all else is at 0 K.", "An electron that might trap itself beside it wasn't sought. Only the nearest neighbours are listed, so longer bonds may be left out. HSE06 often makes so wide a gap too narrow, by a few tenths of an eV or, in the widest, by over 2 eV, so levels may lie further from one edge or both than is given, and one just inside the true gap may be missed. The edges' error also passes into the formation energies of charged states, and of those with a shallow or localised carrier.", "The remaining notes are on the crystal's structure and ground state.", "The gap of an oxide of Zn, Cd, In or tetravalent Sn in r²SCAN is often half the real one."], "caution": "Some of these results are doubtful; see the notes after them.", "values": {"host_band_gap_eV": 2.84, "stable_charges": null, "transition_levels": null, "formation_energy_with_fermi_level_at_valence_band_top_eV": {"0": 0.33}, "formation_energy_with_fermi_level_in_mid_gap_eV": 0.33, "growth_for_these_energies": {"favours_the_defect": "most", "chemical_potentials_from_elements_at_0_K_eV": {"Hf": -5.8, "Sn": 0.0}, "in_equilibrium_with": ["solid HfO₂ from the Materials Project"]}}, "structure": {"cell": {"a": 4.76, "c": 3.201}, "sites": [["Sn", "2a", 0, 0, 0], ["O", "4f", 0.3059, 0.3059, 0]], "relaxed_in": "r²SCAN", "starting_structure": "a calculated one from the Materials Project"}, "ground_state": {"method": "r²SCAN", "program": "our DFT code", "energy_above_hull_meV_per_atom": 0, "magnetic_order": "none"}, "notes_on_the_results": {"notes": ["Aligned by the mean electrostatic potential, HSE06's valence-band top lies 0.90 eV below r²SCAN's, and its conduction-band bottom 0.15 eV above r²SCAN's, whose gap is 1.80 eV with the supercell's settings. These values leave out spin–orbit coupling, which hardly changes the ground state's gap. Unless it is said below, a deep level stays put while those edges move, so its depth changes by that edge's shift.", "The formation energies and levels are from single points in our DFT code with r²SCAN, at the same k-point, on the structures that VASP relaxed: the perfect cell's and the defect's at charges of +2 and 0, and also as the trapped hole distorts it. The elements' energies are our DFT code's too, as the chemical potentials are. The structures, the spins, the orbitals that decide which states count and the relaxation that follows a capture are VASP's. So are r²SCAN's own gap and band edges above, and the energy by which the perfect crystal traps a carrier, which therefore compares only roughly with the energies here.", "At a charge of 0, it has 6 O at 2.07 Å, where Sn had 6 O at 2.06 Å. At a charge of +1 the defect has the localised hole. 74% of its orbital is on one O. The O's bond to Hf, of 2.06 Å, lengthens by 0.18 Å, and its 2 bonds to Sn, of 2.07 Å, lengthen by 0.09 Å.", "At a charge of +2 it or the atoms near it can rearrange, but the best such structure that was found misses being stable by 0.61 eV where it comes nearest: it has 6 O at 1.95 to 2.23 Å, where Sn had 6 O at 2.06 Å, and lies 0.4 Å off the site, and one O atom has moved 1.0 Å off its site.", "The following capture's numbers are only for information, and aren't settled, since the energy of one of its two charges isn't. At a charge of +1 the defect can capture an electron from the conduction-band bottom, which frees 2.60 eV. The atoms then move, by 3.0 amu^½ Å in mass-weighted distance, and give 1.01 eV to phonons, so the emission peaks at 1.58 eV. Of that relaxation, 0.30 eV is the correction for the cell's size, mostly for the ions' polarisation beyond it. The motion and its forces are only those within the cell. By the forces that set off that motion, the phonons' mean energy is 49 meV, and so the Huang–Rhys factor is 21. That makes the band 0.52 eV wide at half its height in the cold, and 0.61 eV at 300 K. The two states' parabolas cross 0.62 eV up, which is the classical barrier to capture without light. Any error in HSE06's gap passes into these energies.", "A hole traps itself beside it by 0.25 eV, and in the perfect crystal by 0.19 eV, both by VASP, so the defect hardly binds it, and the energy and levels at a charge of +1 aren't counted.", "These numbers aren't settled, and are only for information. With the Fermi level at the valence-band top, the formation energy came out at 0.69 eV at a charge of +2 and 0.08 eV at +1. A localised carrier's energy is from an orbital of the distorted cell without it, and moves with its band edge from r²SCAN to HSE06. Counted from the valence-band top, the runs put the level (+1/0) at 0.24 eV.", "With two or more holes, this defect may have a lower structure than the search found, since the atoms around it can then bond or move in more ways than were tried. So the values that this is likeliest to change aren't given, and the others are for the structures that were found.", "The remaining notes are on the crystal's structure and ground state.", "The crystal's relaxation began in space group Pnnm with 6 atoms in the primitive cell, and ended within 0.03 Å of the higher symmetry of space group P4_2/mnm."]}, "run_times": {"this_property": ["Our DFT code, r²SCAN single point, 5 runs: from 5 s (6 atoms, 175 k-points) to 2.5 min (72 atoms, 1 k-point) on 4 vCPUs, summing to 4.0 min.", "Our DFT code, HSE06 single point (6 atoms, 175 k-points): 10 s on 16 vCPUs (AMD EPYC).", "Our DFT code, r²SCAN single point with band energies, 2 runs (6 atoms, 250 k-points): 5 s (bands at 4 k-points) and 10 s (bands at 22 k-points) on 4 vCPUs.", "Our DFT code, r²SCAN DFPT Γ-point phonons, permittivity and Born charges with their ground state (6 atoms, 192 k-points, further k-points of its own for the field's response): 42 s on 4 vCPUs (AMD EPYC).", "pydefect, finite-size charge corrections, 19 runs: 2 to 4 s each on 4 vCPUs, summing to 45 s.", "Its runs, timed or not, include those on the perfect crystal, and any on an element, but not those behind its hull of competing phases."]}}